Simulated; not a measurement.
{"formula": "BAs", "space_group": "F-43m", "property": "the gap and the moments in a hybrid functional", "method": {"name": "a hybrid functional, starting from the crystal as relaxed in r²SCAN", "program": "dft", "settings": {"hybrid": "r2SCANh"}, "run_in": "r²SCANh", "as_run": ["The DFT code calculated the crystal as relaxed in r²SCAN, with no atom moved, in r²SCANh, which has 10% exact exchange at every range, with the rest of exchange and correlation from r²SCAN."], "in_general": "Bands and any moments are made self-consistent in the hybrid from the ground state's magnetic order, with atoms held and without spin–orbit coupling. The less a crystal screens, the more exact exchange it needs. In our tests against 125 nonmagnetic solids' measured gaps, HSE06 was mostly nearer where PBE0 gave under 5 eV, which averaged 0.5 too wide. PBE0 was nearer above. Beyond 6.5 eV both fell short. The DFT code gives the levels and the moments, and our own scripts find the band edges among them."}, "notes": ["The DFT code calculated the crystal as relaxed in r²SCAN, with no atom moved, in r²SCANh, which has 10% exact exchange at every range, with the rest of exchange and correlation from r²SCAN."], "structure": {"cell": {"a": 4.784}, "sites": [["B", "4a", 0, 0, 0], ["As", "4c", 0.25, 0.25, 0.25]], "relaxed_in": "r²SCAN", "starting_structure": "a measured one from the Crystallography Open Database"}, "values": {"band_gap_by_r²SCANh_in_eV": 1.85}, "notes_on_the_results": {"notes": ["Band gap (r²SCANh): 1.85 eV, indirect, from Γ to a point near k = (0.78, 0, 0). The least direct gap is 3.98 eV, at Γ. r²SCAN's own gap is 1.38 eV, and its least direct gap is 3.44 eV. Here k is in the reciprocal axes of the conventional cell."]}, "run_times": {"this_calculation": ["r²SCANh single point with band energies (2 atoms, 8×8×8 k-mesh, bands at 2 k-points): 4 s on 16 vCPUs (Intel Xeon)."]}}